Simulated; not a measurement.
{"formula": "CuAuSi", "space_group": "F-43m", "property": "plasma frequency and Fermi velocity", "method": {"name": "r²SCAN", "program": "The DFT code and BoltzTraP2 26.3.1", "known_error": "In our tests on 28 metals, its plasma frequencies missed the measured ones by 13% in the median and were mostly too high, most of all in the magnets Fe and FeSn, at 1.7 and 2.6 times the measured."}, "notes": ["BoltzTraP2 interpolated the bands from 145 irreducible k-points. The sums over the Fermi surface are at 300 K, without spin–orbit coupling. The plasma frequency is Drude's, unscreened. All electrons are taken to have one mean free path λ, which isn't calculated. Correlations that make electrons heavier are left out."], "values": {"plasma_frequency_eV": 8.92, "rms_fermi_velocity_1e5_m_per_s": 11.7, "resistivity_times_mean_free_path_1e-16_ohm_m2": 7.33}, "structure": {"cell": {"a": 5.744}, "sites": [["Cu", "4a", 0, 0, 0], ["Au", "4b", 0.5, 0.5, 0.5], ["Si", "4c", 0.25, 0.25, 0.25]], "relaxed_in": "r²SCAN", "starting_structure": "a calculated one from the Open Quantum Materials Database"}, "ground_state": {"method": "r²SCAN", "program": "dft", "energy_above_hull_meV_per_atom": 73, "magnetic_order": "none"}, "notes_on_the_results": {"notes": ["On their own k-mesh, these sums have 0.35 states per eV and atom at the Fermi level."]}, "run_times": {"this_property": ["r²SCAN single point with band energies, 3 runs (3 atoms, 1,024 k-points): from 7 s (bands at 72 k-points) to 18 s (bands at 320 k-points) on 4 vCPUs (Intel Xeon), summing to 34 s.", "BoltzTraP2, band interpolation and Boltzmann transport, 2 runs (3 atoms, 3 bands): 6 s (72 irreducible k-points) and 6 s (145 irreducible k-points) on 4 vCPUs (AMD EPYC).", "Together these used 3.1 vCPU-minutes."]}}